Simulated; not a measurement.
{"formula": "TlPaI6", "space_group": "C2/m", "property": "band gap", "method": {"name": "HSE06, without phonons or spin–orbit coupling, but for the values that name the coupling", "program": "dft", "known_error": "In our three tests on gaps that end in an empty f level, HSE06 without spin–orbit coupling lay 0 to 1.1 eV above the measured optical gap."}, "notes": ["HSE06's band edges were sought on its k-mesh, at points where the ground state's bands lie at or near their edges, and where its own levels pointed to a narrower gap. So a place that symmetry doesn't fix is usually taken from those bands, and is only rough.", "The change that spin–orbit coupling makes to the gap is from HSE06 made self-consistent with it.", "In our tests on five halides of Tl or Pb, HSE06's gap with the coupling was 0.4 to 1.0 eV narrower than the measured one.", "Coordinates of k are in the reciprocal axes of the conventional cell.", "The remaining notes are on the crystal's structure and ground state.", "Few compounds of Pa have been made, so a missing competing phase is likelier than usual."], "structure": {"cell": {"a": 8.142, "b": 12.354, "c": 7.605, "beta": 106.33}, "sites": [["Tl", "2a", 0, 0, 0], ["Pa", "2d", 0, 0.5, 0.5], ["I", "4i", 0.2391, 0, 0.6973], ["I", "8j", 0.1906, 0.3299, 0.7459]], "relaxed_in": "r²SCAN+rVV10", "starting_structure": "a calculated one from the Alexandria database"}, "values": {"band_gap_eV": 2.38, "gap_type": "indirect", "valence_top_at": "near k = (0, 0.33, 0.5)", "conduction_bottom_at": "Γ", "least_direct_gap_eV": 2.47, "least_direct_gap_at": "near k = (0, 0.33, 0.5)", "band_gap_with_spin_orbit_eV": 2.19, "least_direct_gap_with_spin_orbit_eV": 2.25}, "ground_state": {"method": "r²SCAN+rVV10", "program": "dft", "energy_above_hull_meV_per_atom": 0, "band_gap_eV": 1.51, "band_gap_with_spin_orbit_eV": 1.32, "magnetic_order": "none"}, "run_times": {"this_property": ["HSE06 single point with band energies, 2 runs (8 atoms): 52 s (18 k-points, bands at 1 k-point) and 1.7 min (3×3×3 k-mesh, bands at 7 k-points) on 16 vCPUs (AMD EPYC).", "HSE06+SOC single point with band energies (8 atoms, 18 k-points, bands at 1 k-point): 4.5 min on 32 vCPUs (Intel Xeon).", "Together these used 3.1 vCPU-hours."]}}